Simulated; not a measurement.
{"formula": "C3H6O2", "space_group": "P2_1/c", "property": "relaxed structure and formation energy", "method": {"name": "r²SCAN+rVV10", "program": "dft", "known_error": "On molecular and organic crystals with hydrogen in our tests, none with a Hubbard U, it put 14 formation energies 0.1 eV per atom below their measured enthalpies, and made volumes 5% too small, on average. Its competing phases and elements may have used any of our builds. Put on one zero, their energies agreed within 0.13 meV per atom in nine of ten, but about one magnetic run in fifty ended in another state."}, "notes": ["The hull is built from a list of measured and predicted phases of these elements, in the same method. Most of those were relaxed by a learned potential and then loosely by DFT, which in a few left the potential's cell as it was.", "The formation energy leaves out zero-point energy, which matters with so much hydrogen.", "The cohesive energy is relative to free atoms, and not to free molecules.", "An organic compound can lie far above the hull and still keep, since its bonds change only over high barriers.", "The groups are judged by their atoms' distances, and leave out bonds to metals.", "A label such as C1 counts that element's sites, in the structure's order.", "The formation energy is relative to graphite, H₂ molecules and O₂ molecules.", "In a crystal of molecules, the gap in r²SCAN+rVV10 was typically 35 to 45% narrower than by G₀W₀ in our tests."], "values": {"formation_energy_eV_per_atom": -0.55, "energy_above_hull_meV_per_atom": 90, "cohesive_energy_eV_per_atom": 4.44, "band_gap_eV": 5.47, "gap_is_direct": false, "least_direct_gap_eV": 5.56, "density_g_per_cm3": 1.36, "volume_Å3_per_atom": 8.2, "magnetic_order": "none", "covalent_groups_of_non_metals_per_formula_unit": {"C3H6O2": 1}, "dimensions_of_bonding": 0, "is_polar": false, "nearest_neighbours_Å": {"H–O": 1.01, "C–H": 1.09, "C–O": 1.23}, "neighbours": {"C1": "3 H at 1.09 Å and 1 C at 1.52 Å", "C2": "2 H at 1.09 Å (105° apart) and 2 C at 1.49 and 1.52 Å (C–C–C 114°)", "C3": "2 O at 1.23 and 1.32 Å (123° apart) and 1 C at 1.49 Å", "H1, H2, H3, H4 and H6": "1 C at 1.09 Å", "H5": "1 O at 1.01 Å, facing 1 O at 1.58 Å (O–H···O 175°)", "O1": "1 C at 1.23 Å", "O2": "1 H at 1.01 Å and 1 C at 1.32 Å"}, "lowest_mixture_of_other_formulas": [{"formula": "H2O", "space_group": "R-3", "share_of_atoms": 0.545, "formation_energy_eV_per_atom": -1.067, "structure_is_from": "the Materials Project"}, {"formula": "CH4", "space_group": "I-43m", "share_of_atoms": 0.227, "formation_energy_eV_per_atom": -0.258, "structure_is_from": "the Materials Project"}, {"formula": "C", "share_of_atoms": 0.227}], "energy_above_that_mixture_meV_per_atom": 90}, "measured": ["Measured at an unlisted temperature: a = 4.040 Å, b = 9.060 Å, c = 11.000 Å and β = 91.25° (Strieter et al., Acta Crystallographica, 1962; COD 5000204). The relaxed volume is 10.4% smaller. In the measured cell, the relaxed fractional coordinates put every atom but H within 0.08 Å of its measured place, and every H within 0.31 Å. A measured place of H is often rough, above all where it was found with X-rays, which hardly see H and put it too near the atom that it is bonded to.", "Measured: volume 9.15 Å³/atom (diffraction)."], "structure": {"cell": {"a": 3.803, "b": 8.885, "c": 10.681, "beta": 88.33}, "sites": [["C", "4e", 0.0683, 0.0844, 0.1431], ["C", "4e", 0.2135, 0.1849, 0.2441], ["C", "4e", 0.3308, 0.1013, 0.3569], ["H", "4e", -0.0218, 0.1522, 0.0653], ["H", "4e", 0.0166, 0.2335, 0.7776], ["H", "4e", 0.1523, 0.5171, 0.3209], ["H", "4e", 0.2682, 0.0066, 0.1065], ["H", "4e", 0.4091, 0.6201, 0.9925], ["H", "4e", 0.4339, 0.2535, 0.2092], ["O", "4e", 0.261, 0.5323, 0.8764], ["O", "4e", 0.4864, 0.6834, 0.0657]], "relaxed_in": "r²SCAN+rVV10", "before_relaxation": {"source": "a measured one from the Crystallography Open Database", "space_group": "P2_1/c", "cell": {"a": 4.04, "b": 9.06, "c": 11, "beta": 91.25}, "sites": [["C", "4e", 0.0873, 0.0862, 0.1429], ["C", "4e", 0.2283, 0.1838, 0.244], ["C", "4e", 0.3446, 0.1012, 0.355], ["H", "4e", 0.001, 0.144, 0.063], ["H", "4e", 0.055, 0.247, 0.771], ["H", "4e", 0.079, 0.519, 0.328], ["H", "4e", 0.247, 0.014, 0.12], ["H", "4e", 0.395, 0.621, 0.988], ["H", "4e", 0.422, 0.244, 0.21], ["O", "4e", 0.2778, 0.5291, 0.8742], ["O", "4e", 0.4779, 0.6804, 0.0679]]}}, "notes_on_the_results": {"notes": ["DFT reaches this structure both by itself and after a learned potential has taken the relaxation's first steps. No distortion of lower symmetry was looked for, except any that an order of spins or orbitals brings, so the crystal may be unstable against one.", "Its volume ends 10% smaller than in the measured structure from which it began. The calculation leaves out thermal and zero-point expansion.", "The strongest bonds, judged by their lengths, form separate C₃H₆O₂ groups, and the shortest contact between those is H–O at 1.58 Å. Between atoms other than H it is O–O at 2.59 Å.", "Learned potentials relaxed some other structures of this formula and put them higher, and DFT didn't calculate them. The nearest are in space groups Pnma and P2/c, and are estimated to lie about 85 and 285 meV per atom higher.", "The relaxed crystal is itself among the listed phases, and the Materials Project or the COD lists a sample in its space group.", "No moments survive from a start with parallel spins.", "The band gap is indirect, from Γ to the zone-boundary point k = (0.5, 0, 0). The least direct gap lies at the zone-boundary point k = (0.5, 0, 0). Here k is in the reciprocal axes of the conventional cell."]}, "run_times": {"relaxation_and_ground_state": ["The learned potential PET-MAD, first guess at the structure, which DFT may not use (44 atoms): 25 s on 4 vCPUs (AMD EPYC).", "r²SCAN+rVV10 single point, 2 runs (44 atoms, 24 k-points, spin-polarised): 8 to 10 s each on 16 vCPUs (AMD EPYC).", "r²SCAN+rVV10 relaxation, 5 runs (44 atoms): from 8 s (24 k-points, 2 steps) to 21 s (24 k-points, 13 steps) on 16 vCPUs (AMD EPYC), summing to 65 s.", "r²SCAN+rVV10 single point with band energies, 2 runs (44 atoms, 24 k-points): 6 s (bands at 20 k-points) and 12 s (bands at 87 k-points) on 16 vCPUs (AMD EPYC).", "Together these used 29 vCPU-minutes."]}}